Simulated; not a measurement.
{"formula": "ZrTi3", "space_group": "Cmcm", "property": "relaxed structure and formation energy", "method": {"name": "r²SCAN", "program": "dft", "known_error": "On alloys and other crystals with few anions or none in our tests, it missed measured formation enthalpies by 0.05 eV per atom and volumes by 1.5% on average. Its competing phases and elements may have used any of our builds. Put on one zero, their energies agreed within 0.13 meV per atom in nine of ten, but about one magnetic run in fifty ended in another state."}, "notes": ["A learned potential took the relaxation's first steps, and DFT finished it. No distortion of lower symmetry was looked for, except any that an order of spins or orbitals brings, so the crystal may be unstable against one.", "The hull is built from a list of measured and predicted phases of these elements, in the same method. Most of those were relaxed by a learned potential and then loosely by DFT, which in a few left the potential's cell as it was.", "In our tests the cohesive energies of 22 transition metals missed by 0.4 eV per atom on average, and a compound carries its elements' errors in proportion.", "The states at the Fermi level are averaged over about 0.1 eV.", "A label such as Ti1 counts that element's sites, in the structure's order.", "The formation energy is relative to ω-Zr (lower in r²SCAN than its usual form) and ω-Ti (lower in r²SCAN than its usual form)."], "values": {"formation_energy_eV_per_atom": 0.071, "energy_above_hull_meV_per_atom": 71, "cohesive_energy_eV_per_atom": 4.86, "band_gap_eV": 0.0, "states_at_fermi_level_per_eV_per_atom": 0.87, "unenhanced_sommerfeld_coefficient_mJ_per_K2_per_mol_of_atoms": 2.05, "density_g_per_cm3": 5.16, "volume_Å3_per_atom": 18.88, "magnetic_order": "none", "dimensions_of_bonding": 3, "is_polar": false, "nearest_neighbours_Å": {"Ti–Ti": 2.94, "Zr–Ti": 2.94}, "neighbours": {"Zr": "10 Ti at 2.94 to 3.09 Å and 2 Zr at 3.02 Å [anticuboctahedron]", "Ti1": "10 Ti at 2.94 to 3.03 Å and 2 Zr at 3.03 Å [anticuboctahedron]", "Ti2": "8 Ti at 2.94 to 3.10 Å and 4 Zr (1 at 2.94, 2 at 2.96 and 1 at 3.09 Å) [anticuboctahedron]"}, "lowest_mixture_of_other_formulas": [{"formula": "Ti", "share_of_atoms": 0.75}, {"formula": "Zr", "share_of_atoms": 0.25}], "energy_above_that_mixture_meV_per_atom": 71}, "measured": ["Measured on Ti0.75Zr0.25 (alloy, α (hcp), P63/mmc): band gap 0 eV (a metal, no gap)."], "structure": {"cell": {"a": 6.063, "b": 10.429, "c": 4.777}, "sites": [["Zr", "4c", 0, 0.0885, 0.25], ["Ti", "4c", 0, 0.5861, 0.25], ["Ti", "8g", 0.2444, 0.3324, 0.25]], "relaxed_in": "r²SCAN", "before_relaxation": {"source": "a calculated one from the Open Quantum Materials Database", "space_group": "Cmcm", "cell": {"a": 6.025, "b": 10.412, "c": 4.776}, "sites": [["Zr", "4c", 0, 0.0884, 0.25], ["Ti", "4c", 0, 0.585, 0.25], ["Ti", "8g", 0.2438, 0.3318, 0.25]]}}, "notes_on_the_results": {"notes": ["Another structure of this formula, one from the Materials Project in space group P6_3/mmc, lies 27 meV per atom below the crystal. That structure has a formation energy of 0.045 eV per atom and 18.9 Å³ per atom, and is listed with 8 atoms in its primitive cell. On its own mesh of k-points, that structure's gap is zero in r²SCAN.", "No lower state came from starting with parallel or opposed spins."]}, "run_times": {"relaxation_and_ground_state": ["The learned potential PET-MAD, first guess at the structure, which DFT may not use (8 atoms): 9 s on 4 vCPUs (Intel Xeon).", "r²SCAN single point, 16 runs (8 atoms): from 14 s (240 k-points, light settings) to 82 s (240 k-points, spin-polarised, light settings) on 4 vCPUs (Intel Xeon), summing to 10 min.", "r²SCAN single point, 2 runs (16 atoms, 120 k-points, spin-polarised, light settings): 24 to 28 s each on 16 vCPUs (Intel Xeon).", "r²SCAN relaxation (8 atoms, 252 k-points, 5 steps): 8 s on 16 vCPUs (Intel Xeon).", "r²SCAN single point with band energies (8 atoms, 300 k-points, bands at 252 k-points): 9 s on 16 vCPUs (Intel Xeon).", "Together these used 60 vCPU-minutes."]}}